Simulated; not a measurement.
{"material": "amorphous PScO₄ on GaN", "family": "amorphous insulators on GaN and silicon carbide", "design": {"channel": "GaN", "host": "P", "guest": "Sc", "share": 0.5, "nitrogen": 0}, "what": "one cell of amorphous PScO₄", "formula": "Sc18O72P18", "method": "Quenched from the melt with the learned potential PET-MAD, which also gave the vibrations, and relaxed with its cell in r²SCAN (our DFT code). The gap with vibrations is from one snapshot, so its difference from the gap at rest is noisy. A gap is at Γ. It passes over one filled level for every 20 anions, and up to as many empty ones that are spread over fewer than ten atoms. The optical permittivity is from r²SCAN in VASP.", "check_against_measurements": {"summary": "Barriers for holes were compared with 18 photoemission values from three groups, mostly of simple oxides on GaN. A change of insulator within one group's values was 0.63 eV off, against 1.03 eV for predicting no change, but among the metal oxides alone it was hardly better than predicting no change. Barriers for electrons failed the same check (1.6 eV off, no better than no change), and oxynitrides, the interface's own dipole and the other properties are unchecked.", "properties": {"barrier for holes": {"bar": "missed, with an error in a change of 0.63 eV, where 0.5 was allowed and predicting no change gives 1.03", "least_change_taken_as_resolved": "0.65 eV"}}, "failed": {"barrier for electrons": "an error in a change of 1.63 eV, against a bar of 0.50 and 1.60 for predicting no change"}}, "known_limit": "Against 12 measured cases on GaN and SiC, ten of this method's conduction edges were within about 0.8 eV, as often high as low. MgO's was about 3 eV too low, and that of an oxide of Al and Ti 1.5 eV too high. So a change in the barrier for electrons between insulators was no better than predicting none.", "caveats": ["By our own rule, a cell is partly crystallised if its cations' strongest Bragg peak is over half a perfect crystal's. Glassy ones have 0.15 to 0.4 of it, and some lie between.", "The hybrid's gaps of these glasses can miss those of real films by about 2 eV either way. Silica's is 9.9 eV against a measured 8.9 (Afanas'ev and Stesmans, 2000), and MgO's barriers on GaN are 2.3 eV for holes and 0.1 for electrons, against a measured 1.2 and 2.8 (Supardan and colleagues, 2019)."], "quench_ps": 14.1, "partly_crystallised": false, "density_g_cm3": 2.576, "optical_permittivity_zz": 2.692, "gap_ev": {"r2scan": 5.21, "hse06": 6.61, "dielectric_dependent_pbe0": 8.758, "dielectric_dependent_pbe0_with_vibrations": 8.298}, "cations": {"P": {"anions_around": 4.0, "median_bond_angstrom": 1.527}, "Sc": {"anions_around": 5.611, "median_bond_angstrom": 2.081}}, "largest_force_left_ev_angstrom": 0.045, "structure_from_learned_potential": {"lattice_angstrom": [[11.803, 0.0, 0.0], [0.0, 11.803, 0.0], [0.0, 0.0, 11.803]], "sites_fractional": [["Sc", 0.7847, 0.1871, 0.2504], ["O", 0.9623, 0.6533, 0.359], ["O", 0.7092, 0.156, 0.6068], ["Sc", 0.666, 0.7122, 0.2233], ["P", 0.2869, 0.4812, 0.5785], ["Sc", 0.097, 0.5292, 0.8], ["O", 0.7447, 0.3918, 0.996], ["Sc", 0.2687, 0.732, 0.4473], ["P", 0.6771, 0.4519, 0.2873], ["O", 0.2919, 0.8129, 0.9657], ["P", 0.7264, 0.2668, 0.9834], ["O", 0.0103, 0.7025, 0.5616], ["O", 0.5962, 0.2311, 0.002], ["P", 0.0018, 0.75, 0.4351], ["P", 0.2305, 0.9466, 0.6188], ["P", 0.5191, 0.177, 0.1014], ["Sc", 0.0367, 0.1196, 0.474], ["O", 0.9797, 0.4922, 0.946], ["P", 0.6562, 0.7492, 0.9555], ["O", 0.8984, 0.7254, 0.0218], ["O", 0.0816, 0.8668, 0.8742], ["O", 0.5307, 0.7541, 0.921], ["O", 0.3886, 0.7825, 0.7137], ["Sc", 0.3211, 0.9656, 0.0615], ["O", 0.2296, 0.6286, 0.9053], ["O", 0.1978, 0.9949, 0.1778], ["P", 0.9677, 0.3686, 0.593], ["O", 0.2179, 0.9716, 0.7472], ["O", 0.6832, 0.9937, 0.4699], ["O", 0.9893, 0.4352, 0.4841], ["O", 0.0418, 0.0693, 0.302], ["O", 0.166, 0.2114, 0.399], ["O", 0.7524, 0.2255, 0.862], ["O", 0.8036, 0.6878, 0.6088], ["Sc", 0.5261, 0.276, 0.3099], ["O", 0.1163, 0.7858, 0.3909], ["O", 0.2348, 0.5143, 0.6886], ["O", 0.5934, 0.4003, 0.6931], ["O", 0.2141, 0.024, 0.9441], ["P", 0.0702, 0.0135, 0.1867], ["O", 0.7331, 0.7991, 0.8657], ["O", 0.3694, 0.2823, 0.3868], ["O", 0.6877, 0.6267, 0.9837], ["O", 0.1539, 0.3994, 0.8955], ["Sc", 0.7216, 0.2908, 0.7034], ["O", 0.5969, 0.1384, 0.1983], ["O", 0.9134, 0.8468, 0.6977], ["O", 0.3367, 0.652, 0.086], ["O", 0.8721, 0.9677, 0.9587], ["P", 0.518, 0.5012, 0.6689], ["O", 0.5663, 0.8627, 0.6305], ["O", 0.6726, 0.1967, 0.4005], ["P", 0.1333, 0.9821, 0.8537], ["O", 0.306, 0.7018, 0.2885], ["O", 0.367, 0.9624, 0.6053], ["Sc", 0.0788, 0.2582, 0.227], ["O", 0.4143, 0.445, 0.5982], ["O", 0.0448, 0.0713, 0.827], ["O", 0.2343, 0.3709, 0.5232], ["O", 0.7921, 0.0164, 0.2321], ["O", 0.8561, 0.1082, 0.4494], ["O", 0.6709, 0.7702, 0.3866], ["P", 0.4408, 0.8462, 0.614], ["O", 0.5024, 0.6741, 0.213], ["O", 0.1324, 0.7128, 0.0848], ["O", 0.2068, 0.8263, 0.5882], ["O", 0.9614, 0.6552, 0.7609], ["O", 0.5597, 0.4424, 0.3419], ["Sc", 0.8191, 0.9075, 0.1058], ["Sc", 0.9107, 0.8219, 0.8766], ["Sc", 0.9297, 0.4721, 0.3294], ["Sc", 0.6503, 0.733, 0.5464], ["O", 0.4686, 0.552, 0.7759], ["O", 0.0789, 0.3607, 0.0932], ["P", 0.2344, 0.7048, 0.0113], ["Sc", 0.7859, 0.9042, 0.3617], ["O", 0.7983, 0.1932, 0.0645], ["P", 0.2457, 0.3146, 0.3978], ["O", 0.924, 0.8522, 0.4431], ["P", 0.9167, 0.7247, 0.6597], ["O", 0.0092, 0.2454, 0.5785], ["O", 0.6661, 0.8187, 0.0704], ["O", 0.8398, 0.3651, 0.621], ["P", 0.0492, 0.3795, 0.9685], ["O", 0.9243, 0.5488, 0.1729], ["O", 0.4482, 0.2715, 0.1539], ["P", 0.7289, 0.1132, 0.4865], ["O", 0.7694, 0.4691, 0.3768], ["O", 0.2796, 0.5717, 0.4897], ["O", 0.8228, 0.7882, 0.2296], ["O", 0.0258, 0.4255, 0.6923], ["O", 0.5707, 0.5894, 0.5922], ["O", 0.4491, 0.0829, 0.0492], ["O", 0.1939, 0.3858, 0.304], ["Sc", 0.938, 0.1226, 0.9528], ["O", 0.6911, 0.5456, 0.1981], ["O", 0.1649, 0.0327, 0.5523], ["O", 0.9295, 0.2953, 0.2798], ["Sc", 0.9772, 0.7114, 0.1704], ["Sc", 0.3987, 0.6891, 0.8477], ["P", 0.3876, 0.7237, 0.1929], ["O", 0.6895, 0.3355, 0.2273], ["O", 0.9766, 0.2824, 0.925], ["O", 0.3932, 0.8485, 0.1629], ["O", 0.0347, 0.1132, 0.1042], ["O", 0.0018, 0.9066, 0.1629], ["O", 0.4238, 0.7853, 0.5011], ["Sc", 0.8321, 0.5455, 0.032]]}, "structure_after_r2scan": {"lattice_angstrom": [[11.682, 0.141, -0.088], [0.141, 11.776, -0.06], [-0.088, -0.06, 11.805]], "sites_fractional": [["Sc", 0.7807, 0.1903, 0.2554], ["O", 0.8914, 0.6395, 0.4013], ["O", 0.7233, 0.1679, 0.6044], ["Sc", 0.6813, 0.7042, 0.2278], ["P", 0.2923, 0.4914, 0.5699], ["Sc", 0.1125, 0.526, 0.7997], ["O", 0.7524, 0.3996, 0.001], ["Sc", 0.2558, 0.731, 0.4238], ["P", 0.6668, 0.4333, 0.3244], ["O", 0.2941, 0.8118, 0.9567], ["P", 0.7281, 0.2756, 0.9888], ["O", 0.0129, 0.6956, 0.5695], ["O", 0.5953, 0.2498, 0.0012], ["P", 0.9771, 0.7247, 0.4413], ["P", 0.2136, 0.9496, 0.6033], ["P", 0.5145, 0.1857, 0.09], ["Sc", 0.0325, 0.1297, 0.4683], ["O", 0.9958, 0.4874, 0.943], ["P", 0.6599, 0.7434, 0.9767], ["O", 0.914, 0.7172, 0.024], ["O", 0.0787, 0.8709, 0.899], ["O", 0.5365, 0.736, 0.9323], ["O", 0.374, 0.7717, 0.7083], ["Sc", 0.3265, 0.9742, 0.0356], ["O", 0.2422, 0.6212, 0.9104], ["O", 0.2009, 0.9966, 0.1503], ["P", 0.9715, 0.3745, 0.5955], ["O", 0.1727, 0.921, 0.7238], ["O", 0.6984, 0.99, 0.4887], ["O", 0.9859, 0.4333, 0.4821], ["O", 0.0566, 0.0753, 0.2902], ["O", 0.1532, 0.2257, 0.4008], ["O", 0.7589, 0.2292, 0.8685], ["O", 0.8049, 0.6878, 0.622], ["Sc", 0.5134, 0.266, 0.3064], ["O", 0.0828, 0.7142, 0.3652], ["O", 0.2431, 0.535, 0.6784], ["O", 0.6015, 0.4004, 0.6862], ["O", 0.2295, 0.024, 0.9011], ["P", 0.0735, 0.0173, 0.173], ["O", 0.7392, 0.7659, 0.8796], ["O", 0.3608, 0.2735, 0.3869], ["O", 0.6948, 0.6338, 0.0435], ["O", 0.169, 0.3891, 0.8888], ["Sc", 0.7343, 0.2979, 0.7072], ["O", 0.5902, 0.1378, 0.186], ["O", 0.9198, 0.8421, 0.7089], ["O", 0.3525, 0.6635, 0.0878], ["O", 0.8621, 0.968, 0.9588], ["P", 0.5242, 0.5025, 0.6625], ["O", 0.552, 0.8569, 0.6314], ["O", 0.6552, 0.1813, 0.3996], ["P", 0.126, 0.9736, 0.8419], ["O", 0.3077, 0.7541, 0.2719], ["O", 0.3507, 0.9568, 0.6129], ["Sc", 0.0758, 0.2624, 0.2244], ["O", 0.4194, 0.4481, 0.5927], ["O", 0.0336, 0.0627, 0.8174], ["O", 0.2345, 0.3807, 0.5216], ["O", 0.7889, 0.0197, 0.2394], ["O", 0.8533, 0.1178, 0.4361], ["O", 0.6779, 0.7756, 0.3903], ["P", 0.4259, 0.8379, 0.6121], ["O", 0.5104, 0.692, 0.2252], ["O", 0.143, 0.7132, 0.0847], ["O", 0.1861, 0.8512, 0.527], ["O", 0.9705, 0.6491, 0.7688], ["O", 0.5444, 0.4296, 0.3652], ["Sc", 0.8168, 0.9177, 0.1112], ["Sc", 0.9113, 0.8192, 0.8851], ["Sc", 0.8998, 0.4727, 0.3385], ["Sc", 0.6539, 0.7362, 0.548], ["O", 0.4774, 0.5512, 0.772], ["O", 0.0936, 0.3528, 0.0858], ["P", 0.2446, 0.7057, 0.0112], ["Sc", 0.7904, 0.9036, 0.366], ["O", 0.7969, 0.1977, 0.0702], ["P", 0.2402, 0.3213, 0.3971], ["O", 0.9328, 0.8475, 0.4466], ["P", 0.9218, 0.7195, 0.6696], ["O", 0.996, 0.2461, 0.5804], ["O", 0.6655, 0.8347, 0.0733], ["O", 0.8492, 0.3887, 0.6427], ["P", 0.0643, 0.371, 0.9612], ["O", 0.9321, 0.5565, 0.1834], ["O", 0.4384, 0.2754, 0.1475], ["P", 0.7297, 0.1143, 0.4869], ["O", 0.7585, 0.4115, 0.4153], ["O", 0.2889, 0.5746, 0.4746], ["O", 0.8317, 0.7919, 0.2294], ["O", 0.0501, 0.4245, 0.6846], ["O", 0.5751, 0.5917, 0.5884], ["O", 0.4485, 0.0972, 0.0241], ["O", 0.1932, 0.3926, 0.3009], ["Sc", 0.9266, 0.1238, 0.9414], ["O", 0.7081, 0.54, 0.2652], ["O", 0.1618, 0.0596, 0.5641], ["O", 0.9233, 0.2992, 0.2726], ["Sc", 0.9915, 0.7182, 0.1743], ["Sc", 0.4032, 0.6846, 0.8463], ["P", 0.4018, 0.7493, 0.1848], ["O", 0.6714, 0.3337, 0.236], ["O", 0.9879, 0.2776, 0.917], ["O", 0.4182, 0.8662, 0.137], ["O", 0.0274, 0.1128, 0.092], ["O", 0.0046, 0.9093, 0.1607], ["O", 0.4074, 0.7827, 0.4971], ["Sc", 0.8563, 0.55, 0.0342]]}, "run_times": ["r²SCAN and HSE06 on the channel's crystal in our DFT code (4 atoms): 11 s on 16 vCPUs (Intel Xeon).", "melt, quench and vibrations of the glass with PET-MAD, 6 runs (108 atoms): 1,776 to 3,409 s each on 4 vCPUs (AMD EPYC).", "r²SCAN relaxation of the glass in our DFT code, 6 runs (108 atoms): 344 to 529 s each on 16 vCPUs (AMD EPYC, Intel Xeon).", "levels of the glass in our DFT code, once with HSE06 and twice with dielectric-dependent PBE0, 6 runs (108 atoms): 253 to 721 s each on 16 vCPUs (AMD EPYC, Intel Xeon).", "melt and quench of the insulator on the channel with PET-MAD, 10 runs (291 atoms): 1,222 to 1,994 s each on 16 vCPUs (AMD EPYC).", "r²SCAN relaxation of the stack in our DFT code, 10 runs (381 atoms): 354 to 1,267 s each on 16 vCPUs (AMD EPYC, Intel Xeon)."]}